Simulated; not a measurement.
{"formula": "LaBiSb", "space_group": "Cmcm", "property": "orbital make-up of the electronic states", "method": {"name": "r²SCAN+rVV10, with Löwdin's projections of the states", "program": "our DFT code", "known_error": "In our tests on 61 crystals, our DFT code and VASP agreed within 0.05 eV on a centre and 1 point on a share nine times in ten, but another choice of orbitals often changes a share by 10 to 60% of itself, and typically moves a centre by 0.1 eV, or by 0.3 for an early metal's d and 0.7 for a metal's p."}, "notes": ["Our DFT code projects the states on free atoms' orbitals, made orthogonal by Löwdin's method, and our own script averages over energy, so counts and shares are approximate.", "A shell's centre is the mean energy of the middle 80% of its filled states, over all its element's atoms, and its marks are the means around their 10% and 90% points. Its count includes its share of the bonds, so a formally empty shell has one too.", "Energies are from the Fermi level, and states are counted down to −12 eV, or −17 for La 5d, Bi 6s, Bi 6p, Sb 5s and Sb 5p. A shell may have gaps between its marks, so its centre is a mean and needn't be a level. Weight in a distant band can pull a mark far out, and the centre too.", "Densities of states are of both spins, and are converged to about 5%, except beside narrow peaks and in dips. Those at the Fermi level are averaged over about 0.1 eV, so beside a steep edge they take in its tail.", "The rest of the states lies in shells that aren't named, such as most elements' outer s, or in no orbital, as between the atoms. Most metals' empty p shells aren't projected on, so their neighbours' counts and shares take in part of that weight.", "The d shell of La is wide enough to take in part of the neighbours' states, so its weight in the filled states and at the Fermi level can be too high.", "The f shell of La is empty in the free atom, so its count is mixed in from other states, and its weight in the filled states and at the Fermi level depends much on the projection.", "These states are calculated without spin–orbit coupling, which would split Bi 6p and Sb 5p."], "caution": "The crystal's structure or ground state is in some doubt; see the notes after the results.", "values": {"filled_shells": {"La 5d": {"electrons_per_atom": 2.2, "centre_eV": null, "lower_mark_eV": null, "upper_mark_eV": -0.6}, "La 4f": {"electrons_per_atom": 0.2, "centre_eV": -1.42, "lower_mark_eV": -4.6, "upper_mark_eV": -0.2}, "Bi 6s": {"electrons_per_atom": 1.7, "centre_eV": -11.07, "lower_mark_eV": -12.1, "upper_mark_eV": -8.7}, "Bi 6p": {"electrons_per_atom": 3.3, "centre_eV": -2.71, "lower_mark_eV": -4.4, "upper_mark_eV": -0.9}, "Sb 5s": {"electrons_per_atom": 1.7, "centre_eV": -9.16, "lower_mark_eV": -10.7, "upper_mark_eV": -5.2}, "Sb 5p": {"electrons_per_atom": 3.3, "centre_eV": -2.65, "lower_mark_eV": -5.5, "upper_mark_eV": -0.9}}, "states_at_the_fermi_level_per_eV_per_atom": 0.44, "mean_states_per_eV_per_atom_in_ranges_from_the_fermi_level": {"−1.5 to 0 eV": 0.42, "−0.3 to 0 eV": 0.47, "0 to 0.3 eV": 0.45, "0 to 1.5 eV": 0.58}, "shares_at_the_fermi_level_percent": {"Bi 6p": 31, "La 5d": 26, "Sb 5p": 26, "La 4f": 9, "Sb 5s": 4, "Bi 6s": 1, "the rest": 4}, "states_at_the_fermi_level_per_eV_per_atom_of_its_element": {"La 5d": 0.35, "La 4f": 0.12, "Bi 6s": 0.013, "Bi 6p": 0.41, "Sb 5s": 0.049, "Sb 5p": 0.34}}, "structure": {"cell": {"a": 4.628, "b": 17.494, "c": 4.543}, "sites": [["La", "4c", 0, 0.1092, 0.25], ["Bi", "4c", 0, 0.4328, 0.25], ["Sb", "4c", 0, 0.7499, 0.25]], "relaxed_in": "r²SCAN+rVV10", "starting_structure": "a calculated one from the Alexandria database"}, "ground_state": {"method": "r²SCAN+rVV10", "program": "our DFT code", "energy_above_hull_meV_per_atom": 88, "magnetic_order": "none"}, "notes_on_the_results": {"notes": ["Part of La 5d lies far down, among the s bands, which pull its lower mark down to −8.7 eV, and can pull its centre too, which comes out at −2.69 eV, so neither is given as a value.", "Within 1.5 eV of the Fermi level the density of states, per eV and atom and averaged over about 0.1 eV, is highest (0.93) at the upper end of that range. Within 1.5 eV of the Fermi level it is lowest (0.26) at −0.90 eV.", "The remaining notes are on the crystal's structure and ground state.", "Another structure of this formula, one from Alexandria in space group Cmcm too but with its atoms arranged differently, lies 27 meV per atom below the crystal."]}, "run_times": {"this_property": ["Our DFT code, r²SCAN+rVV10 single point with density of states (6 atoms, 8×8×8 k-mesh, 15×15×15 k-mesh for the density of states): 18 s on 16 vCPUs (AMD EPYC)."]}}